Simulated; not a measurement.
{"formula": "Ba3Nb5O15", "space_group": "P4/mbm", "property": "surface energy and work function", "of": {"face": "(1 1 0)", "termination": "half a plane of Ba, with O at 0.54 Å beneath it as cut"}, "method": {"name": "r²SCAN on a slab", "program": "dft", "known_error": "In our r²SCAN tests, work functions were 0.2 eV too low on average and up to 0.7 (37 faces of 16 crystals), and five elements' mean surface energies within 21% of measurement; compounds' are untested."}, "notes": ["The surface stress is rough: in our test on one face of a metal, it went from 0.8 to 1.9 N/m with the mesh and the thickness.", "The cut leaves half of one plane on each side, and a face that ends in a whole plane can have very different values.", "The cut breaks 28.1 Ba–O (2.80 to 3.24 Å) and 5.6 Nb–O (1.99 Å) bonds per nm², for the two new faces together.", "The slab is bare and stoichiometric. A learned potential (PET-OMat) chose its cut and starting positions, from which r²SCAN relaxed it. A reconstruction may have been missed, and no other thickness was tried."], "caution": "Some of these results are doubtful; see the notes after them.", "structure": {"cell": {"a": 12.644, "c": 3.987}, "sites": [["Ba", "2a", 0, 0, 0], ["Ba", "4g", 0.169, 0.669, 0], ["Nb", "2c", 0, 0.5, 0.5], ["Nb", "8j", 0.0772, 0.2132, 0.5], ["O", "2d", 0, 0.5, 0], ["O", "4h", 0.2805, 0.7805, 0.5], ["O", "8i", 0.0779, 0.2087, 0], ["O", "8j", 0.0071, 0.6565, 0.5], ["O", "8j", 0.0687, 0.8601, 0.5]], "relaxed_in": "r²SCAN", "starting_structure": "a calculated one from the Materials Project", "slab": {"atoms": 92, "thickness_A": 17.9, "surface_cell": {"a": 3.99, "b": 17.88, "gamma": 90.0}}}, "values": {"surface_energy_J_per_m2": 1.02, "work_function_eV": 2.4, "tensile_surface_stress_averaged_over_directions_N_per_m": 0.0, "outer_atoms_move_out_from_slab_middle_A": {"Ba": 0.02}}, "ground_state": {"method": "r²SCAN", "program": "dft", "energy_above_hull_meV_per_atom": 1, "magnetic_order": "none"}, "notes_on_the_results": {"notes": ["Relaxing moves O atoms by up to 2.4 Å, so the values are of a face that has rearranged, and may no longer end as it was cut.", "The remaining notes are on the crystal's structure and ground state.", "The ground state's Fermi level lies about 0.5 eV above a gap of about 2.3 eV, with 2 electrons between them for every 46 atoms. A functional without exact exchange, or a high symmetry, can spread out a carrier that the real crystal traps."]}, "run_times": {"this_property": ["The learned potential PET-OMat, first guess at the structure, which DFT may not use (46 atoms): 9 s on 4 vCPUs (AMD EPYC).", "The learned potential PET-OMat, screening and relaxations of candidate slabs, 5 runs: from 5 s (at most 112 atoms) to 14 min (at most 200 atoms, 5 faces) on 16 vCPUs, summing to 25 min.", "r²SCAN relaxation in a fixed cell, 3 runs (cell with vacuum): from 5.8 min (46 atoms, 30 k-points, 8 steps) to 3.0 h (138 atoms, 9 k-points, 21 steps) on 16 vCPUs (AMD EPYC), summing to 4.0 h.", "r²SCAN single point, 6 runs: from 88 s (46 atoms, 448 k-points) to 53 min (138 atoms, 25 k-points, cell with vacuum) on 16 vCPUs, summing to 77 min.", "Together these used 91 vCPU-hours.", "These runs were for 3 cuts of its faces together."]}}